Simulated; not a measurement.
{"formula": "KNaV2O6", "space_group": "C2/c", "property": "elastic stiffness", "method": {"name": "r²SCAN, from the stresses under strains of about 1% with the atoms relaxed, at 0 K", "program": "dft", "known_error": "In our tests of r²SCAN on semiconductors and insulators without moments, the bulk modulus was typically 6% from the measured one (167 crystals), and the shear modulus 4%, mostly too high (57)."}, "notes": ["The constants are the independent ones, in Voigt's notation, with x along a and y in the plane of a and b.", "The first three moduli are a polycrystal's, as Hill's means of Reuss's and Voigt's bounds, and they give the sound speeds and the Debye temperature. The hydrostatic bulk modulus is a single crystal's, in the limit of zero pressure. The minimum conductivity is Cahill's estimate of what vibrations alone would carry in the same solid fully disordered, at high temperature, and isn't the crystal's.", "An elastically stable crystal can still have unstable vibrations.", "The remaining notes are on the crystal's structure and ground state.", "In a chromate or an alkali metal's vanadate, the gap in r²SCAN can be too wide, as four were by 15 to 23% in our tests."], "structure": {"cell": {"a": 10.572, "b": 10.009, "c": 5.797, "beta": 104.45}, "sites": [["K", "4e", 0, 0.1962, 0.25], ["Na", "4e", 0, 0.5945, 0.25], ["V", "8f", 0.214, 0.0857, 0.7788], ["O", "8f", 0.1254, 0.4137, 0.1497], ["O", "8f", 0.153, 0.0148, 0.0161], ["O", "8f", 0.1562, 0.2367, 0.7154]], "relaxed_in": "r²SCAN", "starting_structure": "a measured one from the Crystallography Open Database"}, "values": {"bulk_modulus_GPa": 39.0, "shear_modulus_GPa": 21.3, "young_modulus_GPa": 54.1, "poisson_ratio": 0.27, "elastically_stable": true, "elastic_constants_GPa": {"C11": 62.2, "C12": 29.6, "C13": 23.3, "C22": 51.7, "C23": 16.9, "C33": 108, "C44": 16.7, "C55": 19.3, "C66": 28.0, "C15": 0.1, "C25": -2.3, "C35": 7.0, "C46": -2.0}, "density_g_per_cm3": 2.91, "hydrostatic_bulk_modulus_GPa": 37.8, "bulk_modulus_bounds_GPa": [37.8, 40.1], "shear_modulus_bounds_GPa": [19.7, 22.9], "universal_anisotropy_index": 0.88, "bulk_over_shear_modulus": 1.83, "young_moduli_along_x_y_z_GPa": [43.4, 36.9, 95.4], "linear_compressibilities_along_x_y_z_per_TPa": [7.78, 13.0, 5.58], "longitudinal_sound_speed_km_per_s": 4.82, "transverse_sound_speed_km_per_s": 2.71, "mean_sound_speed_km_per_s": 3.01, "debye_temperature_K": 365, "minimum_lattice_thermal_conductivity_W_per_m_K": 0.94}, "ground_state": {"method": "r²SCAN", "program": "dft", "energy_above_hull_meV_per_atom": 0, "magnetic_order": "none"}, "run_times": {"this_property": ["r²SCAN relaxation in a fixed cell for the elastic constants, 9 runs (20 atoms, 75 k-points): from 10 s (2 steps) to 30 s (5 steps) on 16 vCPUs (AMD EPYC), summing to 3.0 min."]}}